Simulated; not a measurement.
{"formula": "Sr2Pd3SnGe4", "space_group": "P-4m2", "property": "relaxed structure and formation energy", "method": {"name": "r²SCAN", "program": "dft", "known_error": "On alloys and other crystals with few anions or none in our tests, it missed measured formation enthalpies by 0.05 eV per atom and volumes by 1.5% on average. Its competing phases and elements may have used any of our builds. Put on one zero, their energies agreed within 0.13 meV per atom in nine of ten, but about one magnetic run in fifty ended in another state."}, "notes": ["A learned potential took the relaxation's first steps, and DFT finished it. No distortion of lower symmetry was looked for, except any that an order of spins or orbitals brings, so the crystal may be unstable against one.", "The values with spin–orbit coupling rest on a further run, with no atom moved. All the others leave it out.", "The hull is built from a list of measured and predicted phases of these elements, in the same method. Most of those were relaxed by a learned potential and then loosely by DFT, which in a few left the potential's cell as it was.", "In our tests the cohesive energies of 22 transition metals missed by 0.4 eV per atom on average, and a compound carries its elements' errors in proportion.", "The states at the Fermi level are averaged over about 0.1 eV.", "A label such as Pd1 counts that element's sites, in the structure's order.", "Our list of phases has no other structure of this formula, so none was compared.", "r²SCAN puts grey tin, the reference for Sn, about 0.1 eV per atom too far below white tin, the metal (against the real difference in Mehl et al., arXiv:2010.07168). So a metal's formation energy can be about 0.1 eV too high for each Sn atom, as our fit to measured intermetallics also finds, with a wide scatter. That changes its energy above the hull only where elemental Sn is a competing phase."], "structure": {"cell": {"a": 4.363, "c": 10.937}, "sites": [["Sr", "2g", 0, 0.5, 0.262], ["Pd", "1a", 0, 0, 0], ["Pd", "2g", 0, 0.5, 0.6207], ["Sn", "1b", 0.5, 0.5, 0], ["Ge", "1c", 0.5, 0.5, 0.5], ["Ge", "1d", 0, 0, 0.5], ["Ge", "2g", 0, 0.5, 0.8478]], "relaxed_in": "r²SCAN", "before_relaxation": {"source": "a calculated one from the Alexandria database", "space_group": "P-4m2", "cell": {"a": 4.398, "c": 11.028}, "sites": [["Sr", "2g", 0, 0.5, 0.2613], ["Pd", "1a", 0, 0, 0], ["Pd", "2g", 0, 0.5, 0.621], ["Sn", "1b", 0.5, 0.5, 0], ["Ge", "1c", 0.5, 0.5, 0.5], ["Ge", "1d", 0, 0, 0.5], ["Ge", "2g", 0, 0.5, 0.8473]]}}, "values": {"formation_energy_eV_per_atom": -0.613, "energy_above_hull_meV_per_atom": 40, "cohesive_energy_eV_per_atom": 4.08, "band_gap_eV": 0.0, "states_at_fermi_level_per_eV_per_atom": 0.34, "unenhanced_sommerfeld_coefficient_mJ_per_K2_per_mol_of_atoms": 0.79, "density_g_per_cm3": 7.21, "volume_Å3_per_atom": 20.82, "magnetic_order": "none", "formation_energy_with_spin_orbit_eV_per_atom": -0.611, "band_gap_with_spin_orbit_eV": 0.0, "states_at_fermi_level_with_spin_orbit_per_eV_per_atom": 0.34, "dimensions_of_bonding": 3, "is_polar": false, "nearest_neighbours_Å": {"Pd–Ge": 2.48, "Sn–Ge": 2.74, "Sr–Ge": 3.31}, "neighbours": {"Sr": "8 Ge (4 at 3.31 and 4 at 3.40 Å), 6 Pd (4 at 3.34 and 2 at 3.60 Å) and 2 Sn at 3.60 Å", "Pd1": "4 Ge at 2.74 Å, 4 Sn at 3.08 Å and 4 Sr at 3.60 Å", "Pd2": "5 Ge (1 at 2.48 and 4 at 2.55 Å) and 4 Sr at 3.34 Å", "Sn": "4 Ge at 2.74 Å, 4 Pd at 3.08 Å and 4 Sr at 3.60 Å", "Ge1 and Ge2": "4 Pd at 2.55 Å, 4 Ge at 3.08 Å and 4 Sr at 3.40 Å", "Ge3": "3 Pd (1 at 2.48 and 2 at 2.74 Å), 2 Sn at 2.74 Å and 4 Sr at 3.31 Å"}, "lowest_mixture_of_other_formulas": [{"formula": "SrPd2Ge2", "space_group": "I4/mmm", "share_of_atoms": 0.4, "formation_energy_eV_per_atom": -0.731, "structure_is_from": "the Materials Project"}, {"formula": "SrPdGe3", "space_group": "I4mm", "share_of_atoms": 0.4, "formation_energy_eV_per_atom": -0.561, "structure_is_from": "the Materials Project"}, {"formula": "Sr2Pd3Sn5", "space_group": "Ibam", "share_of_atoms": 0.2, "formation_energy_eV_per_atom": -0.682, "structure_is_from": "OQMD"}], "energy_above_that_mixture_meV_per_atom": 40}, "notes_on_the_results": {"notes": ["The formation energy is relative to fcc Sr (ferromagnetic in r²SCAN, unlike the real metal; the moments lower that metal by about 8 meV per Sr atom), fcc Pd (ferromagnetic in r²SCAN, unlike the real metal; the moments lower that metal by about 10 meV per Pd atom), grey Sn and diamond Ge.", "No lower state came from starting with parallel or opposed spins."]}, "run_times": {"relaxation_and_ground_state": ["The learned potential PET-MAD, first guess at the structure, which DFT may not use (10 atoms): 13 s on 4 vCPUs (AMD EPYC).", "r²SCAN single point, 10 runs: from 11 s (10 atoms, 144 k-points, light settings) to 44 s (20 atoms, 72 k-points, spin-polarised, light settings) on 4 vCPUs (AMD EPYC), summing to 4.5 min.", "r²SCAN single point (20 atoms, 72 k-points, spin-polarised, light settings): 17 s on 16 vCPUs (AMD EPYC).", "r²SCAN relaxation (10 atoms, 196 k-points, 4 steps): 10 s on 16 vCPUs (AMD EPYC).", "r²SCAN single point with band energies (10 atoms, 256 k-points, bands at 121 k-points): 16 s on 16 vCPUs (AMD EPYC).", "r²SCAN single point with density of states (10 atoms, 147 k-points, 1,176-point k-mesh for the density of states): 18 s on 16 vCPUs (AMD EPYC).", "r²SCAN+SOC single point with density of states (10 atoms, 147 k-points, 1,176-point k-mesh for the density of states): 45 s on 16 vCPUs (AMD EPYC).", "Together these used 47 vCPU-minutes."]}}